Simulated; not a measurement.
{"formula": "SnSe2", "space_group": "R-3m", "property": "one free layer's structure and bands, and the energy to peel it off the crystal", "method": {"name": "r²SCAN+rVV10, with HSE06 for the gap that is marked so", "program": "dft", "known_error": "In our tests its exfoliation energies lay within the wide scatter of measurements for three crystals and 35% under the one measurement for a fourth, the gaps of 11 monolayers were on average a fifth narrower than tunnelling spectra give on a substrate (which itself narrows them), and the ionisation energies of three dichalcogenides were within 0.15 eV of the usual values on a substrate, so that with the narrow gaps their affinities came out 0.4 to 0.6 eV too large, while wide-gap BN's ionisation energy was 1.5 eV too small. Those tests were all without HSE06."}, "notes": ["The layer's other figures leave out spin–orbit coupling.", "The shortest contact between the crystal's layers is Se–Se.", "The layer was relaxed with about 14 Å of vacuum between its images, keeping its symmetry, and wasn't tested for distortions or unstable vibrations. Its cell is converged to about 0.3% by its stress, with any steps made between relaxations in fixed cells.", "The space group and the ground state are the bulk crystal's, as are the sizes of the errors in the later notes, though their warnings about the method hold for the layer too."], "caution": "Some of these results are doubtful; see the notes after them.", "structure": {"free_layer": {"layer_group_in_its_standard_setting": "p-3m1", "cell": {"a": 3.816, "b": 3.816, "gamma": 120.0}, "columns": ["element", "x", "y", "height_Å"], "atoms": [["Sn", 0.0, 0.0, 0.0], ["Se", 0.6667, 0.3333, -1.577], ["Se", 0.3333, 0.6667, 1.577]], "relaxed_in": "r²SCAN+rVV10"}, "bulk_crystal": {"cell": {"a": 3.824, "c": 19.029}, "sites": [["Sn", "3a", 0, 0, 0], ["Se", "6c", 0, 0, 0.2506]], "relaxed_in": "r²SCAN+rVV10", "starting_structure": "a calculated one from the Alexandria database"}}, "values": {"exfoliation_energy_meV_per_Å2": 15.6, "exfoliation_energy_meV_per_atom": 66, "exfoliation_energy_from_a_better_stacking_meV_per_Å2": 17.1, "layer_band_gap_eV": 1.1, "layer_gap_is_direct": false, "layer_least_direct_gap_eV": 1.45, "layer_valence_top_at": "a point 0.3 of the way from Γ to M", "layer_conduction_bottom_at": "M", "layer_band_gap_hse06_eV": 1.47, "layer_band_gap_with_spin_orbit_eV": 1.07, "layer_ionisation_energy_eV": 6.33, "layer_electron_affinity_eV": 5.23, "layer_magnetic_order": "none", "layer_thickness_between_outermost_nuclei_Å": 3.15, "layer_strain_when_freed_percent": -0.2, "layer_spacing_in_the_crystal_Å": 6.34, "shortest_contact_between_layers_Å": 3.88}, "ground_state": {"method": "r²SCAN+rVV10", "program": "dft", "energy_above_hull_meV_per_atom": 6, "magnetic_order": "none"}, "notes_on_the_results": {"notes": ["By an estimate from runs of rigid layers, the crystal would gain 1.5 meV/Å² by sliding its layers to another stacking.", "Where the edges lie is less sure than the gap, since other valleys may come close.", "In HSE06, by the DFT code, at the same positions and without spin–orbit coupling, the layer's gap is 1.47 eV, indirect by 0.38 eV. The crystal's gap in HSE06 is 0.96 eV.", "In the DFT code's r²SCAN+rVV10, the layer's gap is 1.07 eV with spin–orbit coupling and 1.10 eV without.", "The remaining notes are on the crystal's structure and ground state.", "The crystal's relaxation began in space group C2/m with 3 atoms in the primitive cell, and ended within 0.03 Å of the higher symmetry of space group R-3m.", "The crystal lies 6 meV per atom above another structure of this formula, a measured one (COD 1548807) in space group P-3m1.", "At its size, the gap in r²SCAN+rVV10 is typically 20 to 40% too narrow, by our tests, and can be under half the real one."]}, "run_times": {"this_property": ["r²SCAN+rVV10 single point, 8 runs (3 atoms): from 5 s (64 k-points, cell with vacuum) to 12 s (384 k-points) on 4 vCPUs, summing to 57 s.", "r²SCAN+rVV10 relaxation in a fixed cell, 3 runs (3 atoms, 64 k-points, cell with vacuum): from 6 s to 8 s (both of those: 4 steps) on 4 vCPUs, summing to 22 s.", "r²SCAN+rVV10 single point with band energies, 6 runs (3 atoms, 36 k-points, cell with vacuum): from 6 s (bands at 32 k-points) to 10 s (bands at 39 k-points) on 4 vCPUs, summing to 46 s.", "HSE06 single point with band energies, 2 runs (3 atoms): 11 s (196 k-points, bands at 3 k-points) and 17 s (98 k-points, bands at 2 k-points, cell with vacuum) on 16 vCPUs.", "r²SCAN+rVV10+SOC single point with band energies (3 atoms, 36 k-points, bands at 10 k-points, cell with vacuum): 9 s on 4 vCPUs (AMD EPYC).", "Together these used 16 vCPU-minutes."]}}